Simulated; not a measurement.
{"formula": "Cd2BeO3", "space_group": "Cmc2_1", "property": "doping limits", "method": {"name": "r²SCAN supercells of the charged native defects, at one k-point, corrected for their size, and set against HSE06's band edges", "program": "VASP 6.6.1, with our DFT code for the band edges and the permittivity, and pydefect 0.10.1 for the correction", "known_error": "Where two crystals' limits differed by 0.75 eV or more, the one with the lower value had reached the higher measured carrier density in 26 of 26 p-type pairs, mostly against three oxides, and 36 of 47 n-type ones, and in wide gaps the limits can be too hopeful by 0.7 eV or more."}, "notes": ["The limits are from vacancies of Cd, Be and O; interstitial Cd, Be and O; the antisites O on Cd, O on Be, Cd on O and Be on O. Net charges are in brackets, with any spin. With its electrons paired, each is taken at its usual charges, or, if it has none, at growing charges of both signs, up to one that is too great for it, and beyond 4 only as far as its ions' full charges lead. Unpaired electrons are tried where one of those states has a level for them. A listed state needn't be the defect's stable one anywhere in the gap, and at a high charge may include carriers that the host traps beside it. The supercell has 72 atoms, and its images lie 9.9 Å apart. There, at one mean-value k-point, away from Γ, VASP relaxed 68 defect structures with PBEsol, and then, with r²SCAN, each defect's best at each charge that it held. A relaxation stops, often at its first step in the second functional, once it is predicted to gain under 4 meV more in the first or 8 meV in the second, and that gain is counted. One that runs out of steps may have up to 50 meV left. The size correction (after Kumagai and Oba) uses a static permittivity of 9.6 to 14.1 by axis.", "A limit is the Fermi level at which the first of these native defects costs nothing, and says nothing of whether a dopant dissolves or is shallow.", "The remaining notes are on the crystal's structure and ground state.", "The gap of an oxide of Zn, Cd, In or tetravalent Sn in r²SCAN is often half the real one."], "caution": "Some of these results are doubtful; see the notes after them.", "values": {"host_band_gap_eV": 2.15, "p_type_limit_above_valence_band_eV": 0.63, "n_type_limit_below_conduction_band_eV": -1.25, "growth_for_these_limits": "the best for each doping"}, "structure": {"cell": {"a": 10.066, "b": 5.78, "c": 4.972}, "sites": [["Cd", "8b", 0.1554, 0.186, 0], ["Be", "4a", 0, 0.3484, 0.4795], ["O", "4a", 0, 0.4127, 0.1562], ["O", "8b", 0.1367, 0.1936, 0.5453]], "relaxed_in": "r²SCAN", "starting_structure": "a calculated one from the Alexandria database"}, "ground_state": {"method": "r²SCAN", "program": "our DFT code", "energy_above_hull_meV_per_atom": 82, "magnetic_order": "none"}, "notes_on_the_results": {"notes": ["Aligned by the mean electrostatic potential, HSE06's valence-band top lies 0.73 eV below r²SCAN's, and its conduction-band bottom 0.23 eV above r²SCAN's, whose gap is 1.19 eV with the supercell's settings. The chemical potentials are bounded by the crystal's competing phases, calculated in our DFT code with r²SCAN at 0 K, and by O₂ at 1000 K and 1 bar, with free energies from CODATA and the NIST-JANAF tables. Any lower form of its own formula is ignored. These energies put the crystal 82 meV per atom above its competing phases of other formulas, so it is taken as level with them, which narrows the chemical potentials' range or fixes them. No growth is in equilibrium with so unstable a crystal. Its own atoms' chemical potentials are on average 0.08 eV higher than those that are used, and one element's may be many times that, which could shift a limit either way.", "p-type limit: 0.63 eV, counted from the valence-band top into the gap. With the Fermi level there, the O vacancy (2+) costs nothing. This is with chemical potentials, counted from the elements at 0 K, of −1.41 eV for Cd, −4.86 eV for Be and −1.10 eV for O, in equilibrium with O₂ gas at 1000 K and 1 bar, solid BeO from the Materials Project and solid CdO from the Materials Project.", "In that growth, with the Fermi level at the valence-band top, the formation energies, in the order in which the donors would pin it, are −1.26 eV for the O vacancy (2+), −0.20 eV for interstitial Be (2+), −0.28 eV for Be on O (4+), 0.30 eV for Cd on O (4+), 0.95 eV for Be on O (3+, spin 1/2), 0.99 eV for Cd on O (3+, spin 1/2), 0.71 eV for interstitial Cd (2+), 1.52 eV for Cd on O (2+), 1.89 eV for Be on O (2+), 4.47 eV for O on Be (2+), 4.84 eV for O on Cd (2+), 3.65 eV for O on Cd (+, spin 1/2) and 4.67 eV for O on Be (+, spin 1/2). Where a defect costs more at a greater charge, by these energies it never takes that charge with the Fermi level in the gap. For a lower form of Cd on O (4+) there is only a rough estimate from PBEsol, by which it would pin the Fermi level later. Around the O vacancy (2+), its 2 nearest Be (at first 1.64 Å away) move about 0.35 Å outwards.", "n-type limit: −1.25 eV, counted from the conduction-band bottom into the gap, and so inside the band. Only with the Fermi level there would the Cd vacancy (2−) cost nothing. This is with chemical potentials, counted from the elements at 0 K, of 0.00 eV for Cd, −3.44 eV for Be and −2.51 eV for O, in equilibrium with elemental Cd, solid BeO from the Materials Project and solid CdO from the Materials Project.", "In that growth, with the Fermi level at the conduction-band bottom, the formation energies, in the order in which the acceptors would pin it, are 2.50 eV for the Cd vacancy (2−), 4.11 eV for the Be vacancy (2−), 4.78 eV for interstitial O (2−), 6.39 eV for O on Cd (2−), 4.10 eV for the Cd vacancy (−, spin 1/2), 4.62 eV for interstitial O (−, spin 1/2), 4.80 eV for the Be vacancy (−, spin 1/2) and 6.47 eV for O on Cd (−, spin 1/2). Where a defect costs more at a greater charge, by these energies it never takes that charge with the Fermi level in the gap. For O on Be (2−) and O on Be (−) there is only a rough estimate from PBEsol, by which each would pin the Fermi level later. Around the Cd vacancy (2−), its 4 nearest O (at first 2.18 to 2.27 Å away) move by up to 0.3 Å outwards.", "O on Cd (4+), O on Cd (3+), O on Be (4+) and O on Be (3+) are left out, since each doesn't hold that charge here, and takes electrons from the valence band or from distant atoms. O on Cd (4−), O on Cd (3−), O on Be (4−), O on Be (3−), Cd on O (2−), Cd on O (−), Be on O (2−) and Be on O (−) are left out, since each doesn't hold that charge here, and gives electrons to the conduction band or to distant atoms. Whether a defect holds a charge was tested only in PBEsol or r²SCAN, so a state that is left out might be held with the Fermi level between r²SCAN's band edge and HSE06's. Both limits lie beyond r²SCAN's own band edges, so such a state could pin the Fermi level sooner. A hole or an electron in a wide orbital that is made of a band's own states is taken to move with that band's edge from r²SCAN to HSE06. The formation energies above include that change, which is 1.46 eV for O on Cd (2+) and 0.73 eV for the Cd vacancy (−, spin 1/2). Far inside a band, a charge state that wasn't calculated can form first. So may one that the defect doesn't hold at the band's edge. Such a limit can therefore be too hopeful, by up to about 1 eV."]}, "run_times": {"this_property": ["Our DFT code, r²SCAN single point (12 atoms, 72 k-points): 12 s on 4 vCPUs (Intel Xeon Platinum 8259CL).", "Our DFT code, HSE06 single point with band energies (12 atoms, 150 k-points, bands at 3 k-points): 47 s on 16 vCPUs (AMD EPYC).", "Our DFT code, r²SCAN single point with band energies (12 atoms, 150 k-points, bands at 4 k-points): 7 s on 4 vCPUs (AMD EPYC 9R45).", "Our DFT code, r²SCAN DFPT Γ-point phonons, permittivity and Born charges with their ground state (12 atoms, 160 k-points, further k-points of its own for the field's response): 1.7 min on 16 vCPUs (AMD EPYC).", "pydefect, finite-size charge corrections, 91 runs: 2 to 4 s each on 4 vCPUs, summing to 4.1 min.", "Its runs, timed or not, include those on the perfect crystal, and any on an element, but not those behind its hull of competing phases."]}}